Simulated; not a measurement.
{"step": "cyclo[C(CH2CH3)CH2CH2CH2CH2]* → cyclo[C(CH2CH3)CH2CH2CH2CH]* + H*", "face": "IrSi(011)", "about": "Part of a network of reactions for the thermal atomic layer deposition of IrSi on itself. The slab was cut from the crystal at rev-vdW-DF2's lattice (a = 5.556, b = 3.295, c = 6.265 Å), and is 7.4 Å thick, with its lowest 50% of atoms held and Si outermost. In rev-vdW-DF2 it had the lowest surface energy, by only 1 to 3%, of 38 endings of 9 low-index faces that aren't polar, each in its smallest cell, at chemical potentials midway between those of the film's equilibria with its two neighbouring solids. In rev-vdW-DF2's tests of this slab with Cl, CO and an adatom, a finer k-mesh than the energies' moved an energy of adsorption by up to 0.03 eV (1.6%), and more held layers by 0.07 eV (4.1%), where the percentages are of those energies' mean size.", "method": "Plane-wave PAW DFT in our DFT code. rev-vdW-DF2 made the structures and vibrations, from starts that learned potentials proposed, and r²SCAN+rVV10, optB88-vdW and RPBE are single points on those structures. optB88-vdW is close kin to rev-vdW-DF2, so their agreement shows little, and RPBE has no dispersion, so it binds large fragments too weakly. A star marks what is adsorbed. Each fragment is alone in its cell on a clean face, where a film that grows is crowded and rough. Energies are electronic, with no zero-point energy unless they say so. The slab is Ir48Si48, with its lowest 48 atoms held, in a cell of 1.57 nm² by 25 Å, with a dipole correction. Its k-mesh is 2×2 shifted for structures and 2×2 shifted for energies, which are extrapolated from a Gaussian smearing of 0.2 eV. Each energy had a search for lower electronic states. rev-vdW-DF2's also tested for a magnet, and the other methods have spin only where it found one. Wavenumbers are with the slab held still, so by the reduced mass the stretch of a bond to one of its atoms is too low, by up to about half where that atom is much the lighter. Reactants and products are each at their lowest found, and apart, from runs that aren't among those timed here. Atoms count as bonded within 1.22 times the sum of their covalent radii plus 0.1 Å, and hollows of different stacking aren't told apart.", "search": "The learned potential PET-MAD began 18 scans and 40 guesses with the bonds half made, and refined the lowest, which it also tried at 24 other places. Another learned potential climbed from 32 copies of the lowest tops. DFT tried 4 of the lowest paths, and a lower one may exist. Moves between sites and conformers are taken to be faster than the step. One calculator jumped between all these structures, which is the likely cause of any warning on its trajectory's energy.", "known_errors": ["Against 15 barriers of small molecules on Ru, Rh, Ir and NiAl, derived from measurements (three are those of functionals that match molecular beams, one of them RPBE), the mean absolute error was 0.41 eV (46% of the mean size) in rev-vdW-DF2, 0.50 (55%) in r²SCAN+rVV10, 0.35 (39%) in optB88-vdW and 0.16 (18%) in RPBE. On average rev-vdW-DF2 put the 7 from the gas 0.56 eV (77%) too low, the 5 splittings on the surface 0.29 eV (31%) too low and the 3 recombinations 0.28 eV (22%) too high. In rev-vdW-DF2, 29 differences between them of over 0.2 eV (0.87 on average) were 58% off, and 86% had the right sign. So rev-vdW-DF2 missed our pass mark (0.2 eV and 25%, with differences under 50% off and 85% right in sign). RPBE met it. Trends between faces are barely tested. No measured case had a halogen, a precursor or a large ligand, or was on Mo or a silicide.", "A random 162 steps were searched again on PET-MAD alone, about three times as hard and from another seed. In rev-vdW-DF2 its top was over 0.1 eV lower (about 14% of a typical barrier) in 24, and that much higher in 11. Only 10 of the lower ones were converged saddles that lead to the products, and those were at most 0.5 eV lower.", "As a test of the program alone, VASP made r²SCAN+rVV10 single points on the same structures for 1099 steps of smaller fragments without spin. Its barriers differed from our DFT code's by a mean 0.004 eV (0.6% of their mean size), and by at most 0.03."], "outcome": "The top is a saddle that was converged on DFT's forces, with a negative curvature along its mode. DFT relaxations from its two sides gave the structures before and after it. Those could stop at 0.05 eV/Å, so either may be a shelf and no true minimum.", "top_above_the_reactants_eV": {"rev-vdW-DF2": 0.97, "r²SCAN+rVV10": 1.0, "optB88-vdW": 1.03, "RPBE": 1.01, "range": "0.06 eV, 6% of their mean size (0.06 eV without RPBE)"}, "reaction_energy_eV": {"rev-vdW-DF2": 0.32, "r²SCAN+rVV10": 0.23, "optB88-vdW": 0.38, "RPBE": 0.38, "range": "0.15 eV, 46% of their mean size (0.15 eV without RPBE)", "signs": "agree"}, "rates": {"about": "By transition-state theory, at kT/h over the highest in free energy of the top and the two sides, with no tunnelling, diffusion or count of equivalent paths. Where two fragments meet, a constant is per site, and is to be multiplied by both coverages. The adsorbate's atoms vibrate harmonically on a rigid slab, with imaginary modes and those under 50 cm⁻¹ raised to that, which understates the entropy of what is loosely bound.", "°C": [200, 300, 400], "forward": {"rev-vdW-DF2_zero_point_change_to_the_top_eV": -0.15, "rev-vdW-DF2_prefactor_over_the_top_at_300_°C_per_s": "6.4e+12", "log10_rate_constant_per_s": {"rev-vdW-DF2": [3.9, 5.5, 6.7], "r²SCAN+rVV10": [3.6, 5.3, 6.5], "optB88-vdW": [3.4, 5.1, 6.3], "RPBE": [3.6, 5.3, 6.5], "range": [0.5, 0.4, 0.4], "range_without_RPBE": [0.5, 0.4, 0.4]}}, "backward": {"rev-vdW-DF2_zero_point_change_to_the_top_eV": -0.05, "rev-vdW-DF2_prefactor_over_the_top_at_300_°C_per_s": "1.5e+13", "log10_rate_constant_per_s": {"rev-vdW-DF2": [6.7, 7.9, 8.7], "r²SCAN+rVV10": [5.4, 6.8, 7.8], "optB88-vdW": [6.8, 7.9, 8.8], "RPBE": [6.9, 8.1, 8.9], "range": [1.5, 1.3, 1.1], "range_without_RPBE": [1.4, 1.1, 1.0]}}}, "in_rev-vdW-DF2": {"apart": {"cyclo[C(CH2CH3)CH2CH2CH2CH2]*": "C to 1 Si", "cyclo[C(CH2CH3)CH2CH2CH2CH]*": "C to 1 Si (×2)", "H*": "H to 1 Ir"}, "along_the_path": {"before": {"eV_against_the_top_on_the_structures_mesh": -0.9, "parting_C18–H20_Å": 1.1, "bonded": "C to 1 Si"}, "top": {"eV_against_the_top_on_the_structures_mesh": 0.0, "parting_C18–H20_Å": 1.86, "bonded": "C to 1 Si; H to 1 Ir"}, "after": {"eV_against_the_top_on_the_structures_mesh": -0.44, "parting_C18–H20_Å": 2.79, "bonded": "C to 1 Si; H to 1 Ir"}}, "at_the_top": {"bonds_to_the_slab_Å": {"C8–Si(s)": [2.12], "H20–Ir(s)": [1.63]}, "own_bonds_Å": {"C1–C5": 1.52, "C5–C8": 1.54, "C8–C9": 1.54, "C9–C12": 1.54, "C12–C15": 1.54, "C8–C18": 1.43, "C15–C18": 1.49}, "bader_charge_e": -0.25, "bader_charges_e": {"C1": 0.01, "C5": 0.05, "C8": -0.37, "C9": 0.04, "C12": 0.03, "C15": 0.03, "C18": -0.06}, "work_function_eV": {"clean": 4.95, "with_it": 4.25}, "d_band_centre_of_the_bonded_atoms_when_clean_eV": -2.08, "largest_move_of_a_slab_atom_Å": 0.25, "wavenumbers_cm-1": "188i 49 67 101 119 143 162 177 215 252 266 353 411 437 540 567 623 746 766 801 845 855 904 932 947 992 1018 1044 1052 1085 1105 1172 1186 1201 1247 1258 1270 1296 1316 1361 1364 1389 1414 1428 1436 1439 1445 1860 2870 2882 2887 2899 2911 2915 2921 2965 2987 3001 3005 3065", "structure_Å": "C1 0.00 0.00 2.84; H2 -0.12 -0.87 3.50; H3 -0.35 -0.29 1.84; H4 -0.66 0.80 3.21; C5 1.44 0.49 2.81; H6 1.52 1.40 2.18; H7 1.74 0.80 3.83; C8 2.48 -0.54 2.35; C9 2.38 -1.97 2.92; H10 1.61 -2.58 2.44; H11 2.12 -1.88 3.99; C12 3.80 -2.55 2.76; H13 3.89 -3.02 1.76; H14 4.03 -3.33 3.50; C15 4.73 -1.33 2.84; H16 5.07 -1.14 3.88; H17 5.65 -1.42 2.24; C18 3.86 -0.18 2.45; H19 4.18 0.86 2.56; H20 4.60 0.22 0.80; Si(s) 2.41 -0.62 0.23; Ir(s) 4.41 0.53 -0.79"}}, "run_times": ["a search for a fragment's poses with the learned potential PET-MAD (116 atoms): 1,144 s on 16 vCPUs (Intel Xeon).", "a search for a step's saddles with the learned potential PET-MAD (116 atoms): 1,713 s on 16 vCPUs (AMD EPYC).", "rev-vdW-DF2 search for a saddle and its ends in our DFT code, with the learned potential PET-MAD choosing the steps, 2 runs (116 atoms): 996 to 1,271 s each on 16 vCPUs (Intel Xeon).", "rev-vdW-DF2 relaxation of a slab in our DFT code (96 atoms): 55 s on 16 vCPUs (AMD EPYC).", "rev-vdW-DF2 single point on a slab in our DFT code, with a search for lower electronic states, 3 runs (96 to 116 atoms): 29 to 464 s each on 16 vCPUs (AMD EPYC, Intel Xeon).", "r²SCAN+rVV10 single point on a slab in our DFT code, with a search for lower electronic states, 2 runs (96 to 116 atoms): 116 to 163 s each on 16 vCPUs (AMD EPYC).", "optB88-vdW single point on a slab in our DFT code, with a search for lower electronic states, 2 runs (96 to 116 atoms): 31 to 40 s each on 16 vCPUs (AMD EPYC).", "RPBE single point on a slab in our DFT code, with a search for lower electronic states, 2 runs (96 to 116 atoms): 21 to 30 s each on 16 vCPUs (AMD EPYC).", "searches for saddles and their ends with a learned potential, and not DFT (116 atoms): 20 s on one shared H100.", "rev-vdW-DF2 force constants of an adsorbate by finite differences in our DFT code, 4 runs (116 atoms): 604 to 1,476 s each on 16 vCPUs (AMD EPYC, Intel Xeon)."]}